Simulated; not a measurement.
{"formula": "MgZrPt2", "space_group": "Fm-3m", "property": "Bader charges", "method": {"name": "r²SCAN, with Bader's analysis of the density", "program": "our DFT code", "known_error": "In our tests on over 100 crystals, our DFT code's and VASP's mean charges of an element differed by 0.01 e in the median, and by about 0.3 e at most, in perchlorates, where our DFT code's match a calculation with all the electrons."}, "notes": ["A Bader charge is not an oxidation state: in a salt it's usually smaller, and in an alloy it also counts how the atoms share the space.", "Our own script averages the atoms' charges, and gives any maximum of the density on a bond between two like atoms of a non-metal or metalloid to those atoms.", "Electrons between the atoms, as in an electride, count as an atom's unless the density has a maximum there.", "The values leave out spin–orbit coupling."], "values": {"mean_charges_e": {"Mg": 1.62, "Zr": 1.86, "Pt": -1.74}, "mean_basin_volumes_Å3": {"Mg": 5.4, "Zr": 12.6, "Pt": 25.6}}, "structure": {"cell": {"a": 6.518}, "sites": [["Mg", "4a", 0, 0, 0], ["Zr", "4b", 0.5, 0.5, 0.5], ["Pt", "8c", 0.25, 0.25, 0.25]], "relaxed_in": "r²SCAN", "starting_structure": "a calculated one from the Alexandria database"}, "ground_state": {"method": "r²SCAN", "program": "our DFT code", "energy_above_hull_meV_per_atom": 26, "magnetic_order": "none"}, "run_times": {"this_property": ["Our DFT code, r²SCAN single point with Bader charges (4 atoms, 15×15×15 k-mesh): 10 s on 4 vCPUs (AMD EPYC)."]}}